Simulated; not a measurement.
{"formula": "Cu7Al", "space_group": "Fm-3m", "property": "vacancy", "of": {"defect": "Al vacancy", "charge": 0}, "method": {"name": "r²SCAN supercell, relaxed in a fixed cell", "program": "dft", "known_error": "In 25 pure metals the vacancy's energy was 0.3 eV from the measured one on average and up to 1.1 eV off; no alloy or metallic compound was checked, and of magnetic compounds only two oxides, whose O vacancies were 0.3 and 0.9 eV too high."}, "notes": ["It is in a supercell of 64 atoms that repeats every 10.2 Å.", "In the compound the chemical potential of Al is at most its element's, and wherever it is lower, the vacancy costs less by as much."], "values": {"formation_energy_with_its_atom_put_in_its_element_eV": 1.98, "the_same_with_no_atom_moved_eV": 2.09, "element_as": "fcc Al (space group Fm-3m)", "change_of_net_moment_muB": 0.0}, "structure": {"cell": {"a": 7.222}, "sites": [["Cu", "4a", 0, 0, 0], ["Cu", "24d", 0, 0.25, 0.25], ["Al", "4b", 0.5, 0.5, 0.5]], "relaxed_in": "r²SCAN", "starting_structure": "a calculated one from the Alexandria database"}, "ground_state": {"method": "r²SCAN", "program": "dft", "energy_above_hull_meV_per_atom": 9, "magnetic_order": "none"}, "notes_on_the_results": {"notes": ["Relaxing moves the nearest atoms: 12 Cu by 0.05 Å inwards.", "A learned potential (PET-OMat) gave DFT its first guess, and found no other low minimum by pushing the atoms around this vacancy."]}, "run_times": {"this_property": ["The learned potential PET-OMat, relaxations of a supercell with a vacancy (63 atoms, 1 defect position): 24 s on 16 vCPUs (AMD EPYC).", "r²SCAN relaxation in a fixed cell (63 atoms, 3×3×3 k-mesh, 4 steps): 66 s on 4 vCPUs (Intel Xeon Platinum 8488C).", "r²SCAN relaxation in a fixed cell (64 atoms, 3×3×3 k-mesh, 4 steps): 3 s on one H100 GPU.", "r²SCAN single point, 5 runs: from 4 s (8 atoms, 6×6×6 k-mesh) to 84 s (63 atoms, 3×3×3 k-mesh, spin-polarised) on 4 vCPUs, summing to 3.4 min.", "r²SCAN single point (63 atoms, 6×6×6 k-mesh): 4 s on one H100 GPU.", "Together these used 24 vCPU-minutes and 7 s of an H100.", "Its runs, timed or not, include those on the perfect crystal, but not any shared ones behind its element's energy."]}}